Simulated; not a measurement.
{"formula": "Sr2PdAuAs2", "space_group": "P-6m2", "property": "electric field gradients and quadrupole couplings", "method": {"name": "r²SCAN", "program": "dft", "known_error": "These runs use's own PAW data, which differ from the ground state's."}, "notes": ["The gradients are for atoms at rest. Vzz is the tensor's principal value of largest size. A coupling is the size of eQVzz/h, for the isotope's tabulated quadrupole moment Q (Stone, IAEA, INDC(NDS)-0833, 2021). A site's number counts its element's sites in the structure's order.", "Spin–orbit coupling is left out, which can move the gradients at and beside Au. In our tests it moved some heavy elements' by next to nothing, and Bi's in Bi₂Se₃ by over half."], "caution": "Some of these results are doubtful; see the notes after them.", "structure": {"cell": {"a": 4.375, "c": 8.783}, "sites": [["Sr", "2g", 0, 0, 0.2415], ["Pd", "1c", "1/3", "2/3", 0], ["Au", "1f", "2/3", "1/3", 0.5], ["As", "1d", "1/3", "2/3", 0.5], ["As", "1e", "2/3", "1/3", 0]], "relaxed_in": "r²SCAN", "starting_structure": "a calculated one from the Open Quantum Materials Database"}, "values": {"sites": {"Sr": {"Vzz_1e21_V_per_m2": -1.18, "asymmetry": 0.0, "isotope": "87Sr", "quadrupole_coupling_size_MHz": 8.71, "highest_NQR_line_MHz": 1.45}, "Pd": {"Vzz_1e21_V_per_m2": null}, "Au": {"Vzz_1e21_V_per_m2": 39.3, "asymmetry": 0.0, "Vzz_axis": "along c", "isotope": "197Au", "quadrupole_coupling_size_MHz": 520, "highest_NQR_line_MHz": 260}, "As1": {"Vzz_1e21_V_per_m2": -17.4, "asymmetry": 0.0, "isotope": "75As", "quadrupole_coupling_size_MHz": 131, "highest_NQR_line_MHz": 65.6}, "As2": {"Vzz_1e21_V_per_m2": -12.5, "asymmetry": 0.0, "isotope": "75As", "quadrupole_coupling_size_MHz": 94.2, "highest_NQR_line_MHz": 47.1}}}, "ground_state": {"method": "r²SCAN", "program": "dft", "energy_above_hull_meV_per_atom": 0, "magnetic_order": "none"}, "notes_on_the_results": {"notes": ["In 10²¹ V/m², Vzz comes out as +6.33 (asymmetry 0.00) at Pd. That isn't given as a value, since it's what is left of large parts that cancel, on which our codes have disagreed.", "By Löwdin's projections in the DFT code, Au's d orbitals hold 9.63 electrons, and dxy + dx²−y² − (dxz + dyz)/2 − dz² is −0.07, with z along the axis of Vzz. These counts move charge from anions to cations, so they compare only between sites with like neighbours, and to about 0.03 electron. A positive imbalance makes Vzz more positive, but uneven p orbitals, which aren't counted, often outweigh it.", "The gradient at Au is less sure than the known error says. Those of linear gold(I) were 11 to 38% too small, and those of square-planar gold(III) up to 1.9 mm/s off, most of all where the measured one is near zero.", "At Sr, As1 and As2, a coarser mesh of k-points may change the gradient by up to a quarter, or by 0.04 × 10²¹ V/m² where it is small."]}, "run_times": {"this_property": ["r²SCAN single point with electric field gradients (6 atoms, 3,610 k-points): 56 s on 4 vCPUs (Intel Xeon).", "r²SCAN single point with electric field gradients on a coarser k-mesh as a check (6 atoms, 1,800 k-points): 40 s on 4 vCPUs (Intel Xeon).", "r²SCAN single point (6 atoms, 726 k-points): 22 s on 4 vCPUs (AMD EPYC).", "Together these used 7.9 vCPU-minutes."]}}